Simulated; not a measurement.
{"material": "amorphous W₇₆Zn₂₄", "nominal_atomic_percent": {"W": 76.0, "Zn": 24.0}, "how_its_cells_were_made": "The learned potential PET-MAD-S 1.6 cooled 6 melts of about 100 atoms (starting temperature 2700 to 3200 K) at 23 to 66 K/ps, with its pressure corrected to DFT's, to 45% of their starting temperature, and then to 300 K in a few ps. VASP, in r²SCAN at one k-point, without spin, then relaxed each glass's atoms and volume at 0 K. So fast a quench leaves more disorder than a real glass has, and the composition may really crystallise or unmix.", "cell": "Number 2 of 6. One cell's values scatter about the glass's.", "atoms_in_the_cell": {"W": 76, "Zn": 24}, "structure": {"method": "A learned potential's quench, relaxed in r²SCAN by VASP.", "cubic_cell_side_angstrom": 11.655, "positions_angstrom": {"W": [[3.91, 6.97, 4.82], [0.02, 8.77, 10.58], [9.68, 8.39, 8.92], [2.19, 4.96, 10.38], [6.92, 11.12, 3.73], [8.33, 7.22, 2.74], [5.46, 2.26, 7.91], [9.06, 2.98, 1.63], [10.33, 6.9, 7.01], [1.51, 1.09, 8.44], [6.92, 4.27, 9.29], [8.77, 2.88, 10.65], [2.75, 6.43, 7.66], [11.13, 0.2, 4.8], [3.41, 1.99, 6.03], [9.13, 7.72, 11.58], [8.55, 0.48, 5.59], [1.25, 6.86, 2.96], [2.37, 10.09, 9.08], [9.52, 9.78, 3.74], [1.17, 7.26, 5.66], [5.49, 10.44, 1.73], [3.14, 8.87, 6.65], [0.54, 6.56, 0.27], [9.61, 2.76, 4.85], [4.84, 9.01, 9.13], [1.86, 2.48, 10.81], [7.08, 7.1, 9.97], [0.29, 11.23, 2.22], [3.78, 3.64, 1.08], [8.15, 9.81, 1.51], [10.72, 9.57, 6.17], [10.83, 1.37, 9.98], [1.72, 8.84, 0.94], [3.93, 9.88, 11.38], [2.1, 0.52, 4.18], [8.09, 5.35, 0.49], [1.45, 11.52, 11.23], [1.42, 10.93, 6.47], [11.3, 10.65, 8.87], [7.29, 0.74, 1.07], [7.24, 2.07, 3.59], [3.81, 0.69, 9.53], [7.65, 6.16, 7.42], [4.57, 3.3, 10.19], [1.16, 4.33, 1.68], [4.32, 1.07, 0.36], [11.28, 1.89, 0.77], [2.81, 3.55, 8.18], [9.42, 0.6, 2.72], [7.34, 3.56, 6.03], [6.85, 9.77, 10.84], [0.87, 2.49, 5.98], [4.96, 4.72, 6.75], [10.72, 1.01, 7.3], [1.12, 9.34, 4.03], [8.31, 8.17, 5.67], [4.82, 5.95, 9.01], [5.21, 3.83, 4.08], [10.39, 10.73, 0.17], [10.97, 4.22, 11.31], [2.56, 4.77, 5.52], [10.28, 5.53, 2.13], [6.21, 7.85, 0.72], [3.88, 8.31, 2.48], [10.85, 8.38, 1.85], [4.12, 10.26, 4.52], [6.38, 3.25, 1.25], [6.24, 8.56, 3.77], [5.46, 7.63, 6.96], [6.53, 6.14, 4.92], [8.09, 1.78, 7.89], [0.06, 2.37, 3.33], [2.92, 10.89, 2.02], [5.69, 5.91, 2.35], [4.68, 1.25, 3.01]], "Zn": [[3.26, 5.32, 2.99], [0.72, 8.39, 7.97], [9.31, 5.62, 9.62], [0.45, 4.98, 7.02], [2.66, 7.6, 10.21], [8.53, 0.1, 10.15], [2.08, 1.66, 1.67], [6.34, 10.09, 6.13], [2.69, 3.01, 3.61], [3.28, 6.39, 0.75], [0.17, 3.48, 8.84], [5.84, 1.02, 5.61], [0.1, 6.24, 9.27], [6.48, 1.54, 10.33], [9.12, 5.5, 5.1], [9.63, 4.07, 7.48], [4.15, 11.29, 7.14], [7.86, 4.6, 3.24], [10.58, 7.38, 4.3], [6.34, 11.36, 8.57], [7.31, 8.95, 8.13], [0.03, 4.87, 4.46], [5.51, 5.39, 11.47], [8.84, 10.73, 7.8]]}}, "density": {"method": "The volume that VASP's r²SCAN gave after the learned potential's quench.", "known_error": "Against 31 measured amorphous metals it was 3% high on average, and its root-mean-square error in a change was 9%.", "g_per_cm3": 16.3}, "resistivity": {"method": "Calculated by the Kubo–Greenwood formula, in r²SCAN without spin, by our plane-wave PAW DFT code, at 500 eV on a shifted 3×3×3 mesh. The formula's delta function is broadened to a half-width of 0.1 eV at 1/e of its height. The conductivity is averaged over the axes. The structure is VASP's relaxed one, with no thermal motion, so the temperature enters only by the Fermi function. Spin–orbit coupling, localisation beyond the cell, and a real sample's impurities, voids and surfaces are left out.", "known_error": "It narrowly missed our bar on 93 measured amorphous metals with under 40% of Mn, Fe and Co. It was about 10% low on average, and the root-mean-square error of the logarithm was 26% (32% among films), against 53% for one constant. By a split made afterwards, the 71 that are based on transition metals give 21% against 28%, with 83% of clearly different pairs in the right order, where our bar is 85%. All ten that measure over 300 µΩ cm came out at 0.4 to 0.7 of that. Only one of the 93 held nitrogen, and none was a boride or phosphide of an early transition metal.", "cautions": ["Some of these results are doubtful; see the notes after them."], "at_300_k_microohm_cm": 160.0, "at_other_broadenings_microohm_cm": {"0.05 eV": 163.0, "0.2 eV": 161.0, "0.4 eV": 157.0}, "notes_on_the_results": {"cautions": ["In this cell, Bragg reflections are stronger than in most of our glasses, and such partial order can lower the resistivity.", "Among the checked alloys that were calculated at 100 to 200 µΩ cm, one constant did as well as this method (22%), so a small difference from another such alloy may not be real."]}}, "density_of_states": {"method": "Our sums over the same levels, in r²SCAN without spin, by our plane-wave PAW DFT code, each broadened by exp(−x²/s²) with s = 0.15 eV, and counting both spins.", "known_error": "It wasn't checked against measurements. A measured Sommerfeld coefficient is larger than the bare one, by the electrons' coupling to vibrations and spins.", "at_the_fermi_level_per_ev_and_atom": 0.57}, "run_times": ["r²SCAN ground state and Kubo–Greenwood sums in our DFT code (100 atoms): 296 s on 16 vCPUs (AMD EPYC)."]}